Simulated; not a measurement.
{"material": "amorphous Si₀.₆Ho₀.₄O₁.₈ on monolayer MoTe₂", "family": "amorphous insulators on monolayer channels", "design": {"channel": "MoTe2", "host": "Si", "guest": "Ho", "share": 0.4, "nitrogen": 0}, "what": "one periodic stack of amorphous Si₀.₆Ho₀.₄O₁.₈ and monolayer MoTe₂, with two interfaces", "formula": "Ho22Mo12H8O103Si33Te24", "method": "A stack is periodic, with one perfect trigonal prismatic sheet of 12 formula units between the two faces of a film of the insulator. The film was melted and quenched alone by the learned potential PET-MAD, with every mass set to 25 u, and four hydrogens on each face, which extra anions balance (two H₂O in an oxide). Restraints kept it within 21 Å, the anions apart, and each hydrogen on an anion near its face. That potential, with D3's dispersion, laid the sheet on the film and set the stack's height. Then r²SCAN+rVV10 relaxed its atoms for up to about eight steps at Γ, and r²SCAN at one other k-point lined up the sheet and the film's middle by the potentials at their atoms. The insulator's edges are medians over 6 cells of the glass alone, which PET-MAD quenched and r²SCAN relaxed. They are from PBE0 with 1/ε∞ of exact exchange, in one snapshot of PET-MAD's zero-point and 300 K vibrations. The sheet is cut from the 2H crystal, as r²SCAN+rVV10 relaxes that. Its edges are the free sheet's in HSE06, each moved as spin–orbit coupling moves r²SCAN's. The code is our DFT code, but for the crystal, the spin–orbit shifts and the glass's ε∞, which are VASP's.", "check_against_measurements": {"summary": "This method failed its check, against 20 barriers for holes by photoemission on MoS₂ and WS₂ of one or more layers. A change of insulator was 1.31 eV off (root mean square), where 0.5 was allowed and predicting no change gives 1.28. The values were 1.0 eV off, and the worst, one each of TiO₂ and ZnO, 2.5 eV. Three changes of channel on silica were 0.95 eV off, against 0.57. Six conduction edges by internal photoemission were from 0.4 eV too low to 1.4 eV too high. These figures are from before hydrogen was tethered to the anions in the melt. The channel's gap, which the barrier for electrons subtracts, is unchecked, as are the density, the permittivity and the bonds.", "properties": {}}, "known_limit": "Where our DFT code holds a lanthanide's 4f shell in the core, it uses pslibrary's PAW files with an added f projector. That projector was set by agreement with VASP, so a repeat in VASP isn't wholly independent.", "caveats": ["The barriers rest on the dipoles of the film's faces, which the potential and the assumed amount of hydrogen set, and the standard errors leave that out. The potential feels no long-range field, and nothing keeps a film unpolarised. So a stack's barriers are for the film's middle, between faces whose own can differ by 2 eV. An insulator that is grown on a sheet may meet it quite differently, and its screening of the sheet's gap isn't included.", "A stack has a gap if r²SCAN gives it over 0.3 eV at its one k-point. The others are averaged in, and the mean is unsound if they are the majority.", "The learned potential treated Ho as Y. DFT has Ho with its 4f shell in the core, so the edges leave out any 4f levels.", "By our own rule, a cell is partly crystallised if its cations' strongest Bragg peak is over half a perfect crystal's. Glassy ones have 0.15 to 0.4 of it, and some lie between.", "The hybrid's gaps of these glasses can miss those of real films by about 2 eV either way. Silica's is 9.9 eV against a measured 8.9 (Afanas'ev and Stesmans, 2000).", "The quick quench leaves defects in some films, such as molecules of water, or silicon with under four anions."], "against_photoemission": "This very pair wasn't compared. In the check's SiO₂ on multilayer MoTe₂, the insulator's conduction edge over the channel's valence edge is 0.28 eV below one group's measured value. This design may miss by another amount.", "this_stack": {"electron_barrier_ev": 2.573, "hole_barrier_ev": 3.768, "r2scan_gap_at_one_k_point_ev": 1.506}, "mean_of_all_stacks": {"electron_barrier_ev": 2.459, "hole_barrier_ev": 3.882, "percent_with_a_gap": 93.75}, "partly_crystallised": false, "strongest_bragg_peak_of_the_cations": 0.222, "closest_pair_across_without_hydrogen": {"atoms": "Te–O", "angstrom": 3.02}, "hydrogens_on_no_anion": 0, "oxygens_with_two_or_more_hydrogens": 0, "silicons_with_under_four_anions": 0, "quench_ps": 14.4, "structure_from_learned_potential": {"lattice_angstrom": [[12.271, 0.0, 0.0], [-6.135, 10.627, 0.0], [0.0, 0.0, 27.845]], "sites_fractional": [["Mo", 0.1771, 0.6636, 0.0579], ["Te", 0.8431, 0.3313, 0.9939], ["Te", 0.8406, 0.3275, 0.1234], ["Mo", 0.3419, 0.9975, 0.0576], ["Te", 0.0087, 0.6634, 0.9948], ["Te", 0.0109, 0.662, 0.1233], ["Mo", 0.1751, 0.1636, 0.059], ["Te", 0.8428, 0.8295, 0.9945], ["Te", 0.8399, 0.8308, 0.1233], ["Mo", 0.3424, 0.4969, 0.0582], ["Te", 0.0101, 0.1644, 0.994], ["Te", 0.008, 0.1639, 0.1231], ["Mo", 0.511, 0.833, 0.0571], ["Te", 0.1758, 0.4964, 0.9936], ["Te", 0.1767, 0.4974, 0.1228], ["Mo", 0.5088, 0.3298, 0.0579], ["Te", 0.1705, 0.9937, 0.9954], ["Te", 0.1771, 0.9977, 0.1236], ["Mo", 0.6755, 0.6629, 0.0586], ["Te", 0.3413, 0.3292, 0.9937], ["Te", 0.3431, 0.331, 0.1227], ["Mo", 0.8424, 0.9978, 0.0581], ["Te", 0.5084, 0.6643, 0.9944], ["Te", 0.5092, 0.6653, 0.1222], ["Mo", 0.6755, 0.1638, 0.0574], ["Te", 0.342, 0.8306, 0.9929], ["Te", 0.3454, 0.8322, 0.1206], ["Mo", 0.8427, 0.4956, 0.0595], ["Te", 0.5079, 0.1631, 0.9928], ["Te", 0.5088, 0.163, 0.1219], ["Mo", 0.0077, 0.8294, 0.0603], ["Te", 0.6775, 0.496, 0.9943], ["Te", 0.6749, 0.4957, 0.1232], ["Mo", 0.0089, 0.3307, 0.0585], ["Te", 0.677, 0.9981, 0.9922], ["Te", 0.6757, 0.9981, 0.1222], ["O", 0.1034, 0.0409, 0.4128], ["O", 0.5806, 0.7567, 0.6059], ["Si", 0.3236, 0.7165, 0.3346], ["O", 0.4837, 0.2515, 0.4616], ["Si", 0.6107, 0.8583, 0.653], ["O", 0.6144, 0.5637, 0.6301], ["Ho", 0.2476, 0.3829, 0.7263], ["O", 0.9595, 0.1741, 0.2487], ["O", 0.5619, 0.2429, 0.7797], ["Si", 0.1981, 0.9096, 0.6789], ["O", 0.7416, 0.4163, 0.3123], ["Ho", 0.5699, 0.9027, 0.5512], ["O", 0.4847, 0.3837, 0.8239], ["Si", 0.3673, 0.8709, 0.2533], ["Si", 0.2767, 0.4056, 0.6192], ["O", 0.296, 0.5742, 0.3381], ["Ho", 0.4333, 0.5412, 0.8365], ["O", 0.5954, 0.6131, 0.539], ["O", 0.8529, 0.5391, 0.4837], ["O", 0.5929, 0.2936, 0.6646], ["O", 0.3053, 0.1097, 0.5265], ["Si", 0.9694, 0.3073, 0.2659], ["Si", 0.1764, 0.839, 0.3134], ["O", 0.2325, 0.3658, 0.8101], ["Si", 0.6274, 0.061, 0.4424], ["O", 0.8666, 0.5081, 0.233], ["Si", 0.075, 0.2596, 0.3523], ["O", 0.6056, 0.7727, 0.7655], ["O", 0.1955, 0.604, 0.5759], ["O", 0.6924, 0.5529, 0.3715], ["O", 0.6439, 0.7385, 0.3943], ["O", 0.0249, 0.7483, 0.5503], ["O", 0.183, 0.7078, 0.323], ["O", 0.6359, 0.2912, 0.2318], ["Si", 0.8068, 0.9137, 0.5097], ["O", 0.3534, 0.8521, 0.5578], ["O", 0.3303, 0.1286, 0.8085], ["O", 0.002, 0.5835, 0.4066], ["O", 0.7498, 0.2055, 0.8153], ["Si", 0.4641, 0.7275, 0.7421], ["O", 0.2859, 0.0927, 0.8989], ["Si", 0.1084, 0.2269, 0.8107], ["Si", 0.846, 0.1586, 0.7992], ["O", 0.5239, 0.5097, 0.9031], ["O", 0.2, 0.9099, 0.4544], ["O", 0.3401, 0.0974, 0.3934], ["Ho", 0.6625, 0.4925, 0.5081], ["O", 0.7413, 0.9036, 0.6802], ["Si", 0.986, 0.0773, 0.2813], ["Si", 0.4831, 0.1942, 0.4088], ["O", 0.8742, 0.1807, 0.7408], ["O", 0.1436, 0.9208, 0.8311], ["Ho", 0.1462, 0.584, 0.6551], ["Si", 0.3266, 0.498, 0.3797], ["O", 0.6014, 0.9667, 0.6245], ["O", 0.2553, 0.7638, 0.2227], ["O", 0.8478, 0.7337, 0.612], ["O", 0.1052, 0.1748, 0.3155], ["O", 0.2314, 0.0239, 0.6343], ["O", 0.8272, 0.2855, 0.2652], ["O", 0.7447, 0.1634, 0.4747], ["Si", 0.3787, 0.2442, 0.5016], ["O", 0.6484, 0.6413, 0.8251], ["O", 0.3606, 0.7803, 0.3873], ["Si", 0.7561, 0.5845, 0.6238], ["O", 0.3064, 0.939, 0.288], ["Si", 0.1992, 0.9927, 0.4084], ["O", 0.4046, 0.6946, 0.5158], ["O", 0.8526, 0.8108, 0.5228], ["O", 0.9752, 0.5057, 0.6196], ["O", 0.3959, 0.295, 0.7384], ["O", 0.8059, 0.5364, 0.7975], ["O", 0.4858, 0.7676, 0.6862], ["Ho", 0.3176, 0.9233, 0.7877], ["Si", 0.9339, 0.8017, 0.5661], ["O", 0.4697, 0.3629, 0.5347], ["Si", 0.8902, 0.4815, 0.4382], ["O", 0.8724, 0.9798, 0.3138], ["O", 0.872, 0.6648, 0.8809], ["O", 0.1595, 0.3242, 0.5846], ["O", 0.9807, 0.2304, 0.8272], ["O", 0.3978, 0.5124, 0.587], ["O", 0.038, 0.9465, 0.5826], ["O", 0.2608, 0.4927, 0.659], ["O", 0.0541, 0.7864, 0.2782], ["Si", 0.6119, 0.1902, 0.8275], ["O", 0.3771, 0.5806, 0.7552], ["Ho", 0.5127, 0.7828, 0.4387], ["Si", 0.44, 0.2674, 0.789], ["O", 0.1342, 0.7367, 0.7814], ["O", 0.8944, 0.9901, 0.4643], ["Ho", 0.8225, 0.9552, 0.3881], ["Ho", 0.0785, 0.1738, 0.4567], ["O", 0.5615, 0.5348, 0.4501], ["Ho", 0.4001, 0.4985, 0.5019], ["O", 0.6603, 0.8398, 0.4941], ["O", 0.4254, 0.821, 0.7707], ["Si", 0.6871, 0.4191, 0.3637], ["Ho", 0.7002, 0.44, 0.7316], ["O", 0.311, 0.318, 0.6527], ["Si", 0.2879, 0.7073, 0.5378], ["O", 0.0618, 0.4317, 0.2361], ["O", 0.0206, 0.3335, 0.3217], ["O", 0.0693, 0.4103, 0.7152], ["O", 0.4589, 0.5078, 0.3645], ["O", 0.5119, 0.0369, 0.8298], ["O", 0.3029, 0.998, 0.7178], ["O", 0.9775, 0.2276, 0.5091], ["O", 0.2831, 0.2882, 0.4783], ["O", 0.8493, 0.3122, 0.5529], ["Si", 0.7708, 0.3801, 0.2596], ["Si", 0.212, 0.0658, 0.8474], ["O", 0.4158, 0.8012, 0.2919], ["O", 0.5223, 0.9561, 0.4779], ["Si", 0.5915, 0.587, 0.395], ["Si", 0.873, 0.2687, 0.5005], ["O", 0.4715, 0.7204, 0.8629], ["Si", 0.0803, 0.9974, 0.6376], ["O", 0.0897, 0.1721, 0.756], ["O", 0.4827, 0.9787, 0.2226], ["O", 0.0563, 0.9015, 0.6839], ["O", 0.0243, 0.0851, 0.6512], ["Ho", 0.7811, 0.352, 0.6311], ["O", 0.8106, 0.9985, 0.5554], ["Ho", 0.4006, 0.2085, 0.6711], ["O", 0.186, 0.6964, 0.4967], ["Si", 0.923, 0.3068, 0.7059], ["O", 0.624, 0.2815, 0.8702], ["O", 0.6648, 0.9796, 0.4068], ["O", 0.155, 0.8796, 0.3662], ["O", 0.7851, 0.0081, 0.8018], ["O", 0.2041, 0.3553, 0.3821], ["Ho", 0.9598, 0.1806, 0.5921], ["O", 0.6454, 0.5857, 0.7329], ["O", 0.8016, 0.5385, 0.6683], ["Ho", 0.0668, 0.6059, 0.2366], ["O", 0.3497, 0.565, 0.4318], ["Si", 0.689, 0.6956, 0.7709], ["Ho", 0.1774, 0.7351, 0.4216], ["O", 0.7645, 0.3972, 0.4065], ["O", 0.1255, 0.1304, 0.8472], ["Ho", 0.8949, 0.9925, 0.7285], ["O", 0.567, 0.1274, 0.4106], ["O", 0.9745, 0.1719, 0.3928], ["O", 0.8951, 0.2492, 0.6509], ["Ho", 0.9529, 0.728, 0.8085], ["O", 0.543, 0.305, 0.3693], ["Ho", 0.221, 0.9136, 0.534], ["O", 0.1907, 0.782, 0.6654], ["O", 0.7609, 0.5023, 0.5776], ["O", 0.0313, 0.9971, 0.2469], ["O", 0.8413, 0.8053, 0.7684], ["Ho", 0.9891, 0.5476, 0.546], ["O", 0.8282, 0.3605, 0.7116], ["Ho", 0.5788, 0.8862, 0.8279], ["Ho", 0.6769, 0.4876, 0.8611], ["O", 0.9401, 0.3952, 0.4662], ["Si", 0.55, 0.6141, 0.5928], ["H", 0.0954, 0.0456, 0.2235], ["H", 0.532, 0.0629, 0.2353], ["H", 0.0329, 0.8482, 0.2653], ["H", 0.578, 0.3225, 0.2325], ["H", 0.5587, 0.5916, 0.9177], ["H", 0.3754, 0.1504, 0.8971], ["H", 0.8919, 0.7193, 0.9083], ["H", 0.1338, 0.6609, 0.7721]]}, "structure_after_r2scan": {"lattice_angstrom": [[12.271, 0.0, 0.0], [-6.135, 10.627, 0.0], [0.0, 0.0, 27.845]], "sites_fractional": [["Mo", 0.2053, 0.6497, 0.0584], ["Te", 0.8568, 0.3177, 0.9917], ["Te", 0.8545, 0.3134, 0.1261], ["Mo", 0.3416, 0.9689, 0.0587], ["Te", 0.0229, 0.6503, 0.0004], ["Te", 0.0244, 0.6466, 0.1189], ["Mo", 0.2011, 0.1491, 0.0595], ["Te", 0.8572, 0.8162, 0.9934], ["Te", 0.8522, 0.8161, 0.1271], ["Mo", 0.3419, 0.4692, 0.0586], ["Te", 0.0227, 0.1502, 0.999], ["Te", 0.0222, 0.1503, 0.1192], ["Mo", 0.5245, 0.8315, 0.0576], ["Te", 0.1895, 0.4827, 0.9913], ["Te", 0.1907, 0.4834, 0.1259], ["Mo", 0.5213, 0.3295, 0.0578], ["Te", 0.1827, 0.978, 0.994], ["Te", 0.1907, 0.9837, 0.127], ["Mo", 0.7022, 0.6493, 0.0593], ["Te", 0.3525, 0.3143, 0.9915], ["Te", 0.3564, 0.3168, 0.1256], ["Mo", 0.8425, 0.9706, 0.059], ["Te", 0.5227, 0.6504, 0.0002], ["Te", 0.5219, 0.6503, 0.1186], ["Mo", 0.702, 0.1501, 0.0579], ["Te", 0.3561, 0.8172, 0.9909], ["Te", 0.36, 0.8172, 0.1242], ["Mo", 0.8424, 0.468, 0.0598], ["Te", 0.5202, 0.1485, 0.9981], ["Te", 0.5219, 0.1503, 0.1176], ["Mo", 0.0206, 0.8278, 0.0617], ["Te", 0.6912, 0.4828, 0.9922], ["Te", 0.6871, 0.4812, 0.1258], ["Mo", 0.0228, 0.3308, 0.0589], ["Te", 0.6912, 0.9846, 0.9909], ["Te", 0.6885, 0.9842, 0.1255], ["O", 0.1188, 0.0584, 0.4191], ["O", 0.5757, 0.76, 0.6049], ["Si", 0.3178, 0.7226, 0.3367], ["O", 0.4565, 0.2345, 0.4589], ["Si", 0.6062, 0.8626, 0.6519], ["O", 0.6151, 0.5718, 0.63], ["Ho", 0.2475, 0.3841, 0.7246], ["O", 0.9597, 0.1791, 0.2511], ["O", 0.5599, 0.2435, 0.7754], ["Si", 0.1983, 0.9117, 0.6778], ["O", 0.7429, 0.4143, 0.3167], ["Ho", 0.5637, 0.9036, 0.5502], ["O", 0.491, 0.3916, 0.8186], ["Si", 0.35, 0.8737, 0.2547], ["Si", 0.2759, 0.4058, 0.6177], ["O", 0.2941, 0.5813, 0.3397], ["Ho", 0.4351, 0.5442, 0.8347], ["O", 0.5956, 0.6196, 0.5386], ["O", 0.8608, 0.5515, 0.4857], ["O", 0.5938, 0.3029, 0.6629], ["O", 0.2998, 0.117, 0.5311], ["Si", 0.9651, 0.3101, 0.2686], ["Si", 0.1585, 0.8335, 0.3164], ["O", 0.2329, 0.3676, 0.8074], ["Si", 0.623, 0.0655, 0.4437], ["O", 0.8503, 0.5006, 0.2341], ["Si", 0.0738, 0.2632, 0.3549], ["O", 0.6033, 0.775, 0.7634], ["O", 0.1955, 0.6079, 0.5764], ["O", 0.6881, 0.5588, 0.3691], ["O", 0.6412, 0.7453, 0.3951], ["O", 0.0283, 0.7576, 0.5517], ["O", 0.1758, 0.7109, 0.3294], ["O", 0.6231, 0.2794, 0.2387], ["Si", 0.8051, 0.9163, 0.5108], ["O", 0.3506, 0.8556, 0.5566], ["O", 0.3316, 0.1337, 0.8073], ["O", 0.9974, 0.5859, 0.4062], ["O", 0.7477, 0.206, 0.8122], ["Si", 0.4607, 0.7287, 0.7408], ["O", 0.2837, 0.1004, 0.8978], ["Si", 0.1077, 0.2293, 0.8081], ["Si", 0.845, 0.1609, 0.7962], ["O", 0.5221, 0.5082, 0.8995], ["O", 0.2057, 0.9149, 0.4551], ["O", 0.3392, 0.0853, 0.3867], ["Ho", 0.6707, 0.5082, 0.5084], ["O", 0.7374, 0.9098, 0.6789], ["Si", 0.9839, 0.0816, 0.2838], ["Si", 0.475, 0.1913, 0.4066], ["O", 0.8725, 0.1827, 0.7377], ["O", 0.1462, 0.9253, 0.8292], ["Ho", 0.1476, 0.5869, 0.6546], ["Si", 0.3252, 0.5047, 0.3806], ["O", 0.5935, 0.9684, 0.6228], ["O", 0.2376, 0.7645, 0.2249], ["O", 0.8504, 0.7438, 0.6135], ["O", 0.1034, 0.1776, 0.3185], ["O", 0.2312, 0.0265, 0.6334], ["O", 0.8211, 0.2825, 0.2686], ["O", 0.7366, 0.1631, 0.4787], ["Si", 0.3738, 0.2471, 0.5026], ["O", 0.648, 0.6438, 0.8225], ["O", 0.3585, 0.7849, 0.3898], ["Si", 0.7576, 0.5941, 0.6247], ["O", 0.2847, 0.9364, 0.2899], ["Si", 0.2006, 0.9961, 0.409], ["O", 0.4048, 0.6998, 0.516], ["O", 0.8505, 0.812, 0.5233], ["O", 0.9764, 0.5135, 0.6203], ["O", 0.3906, 0.294, 0.7358], ["O", 0.8057, 0.5427, 0.7946], ["O", 0.4819, 0.7701, 0.6848], ["Ho", 0.3149, 0.9265, 0.7868], ["Si", 0.9352, 0.8094, 0.5669], ["O", 0.4805, 0.3692, 0.5309], ["Si", 0.8874, 0.4878, 0.4394], ["O", 0.871, 0.9868, 0.3176], ["O", 0.8727, 0.6681, 0.8774], ["O", 0.157, 0.3218, 0.5842], ["O", 0.9795, 0.233, 0.8242], ["O", 0.3971, 0.5126, 0.585], ["O", 0.0367, 0.9559, 0.5822], ["O", 0.2604, 0.4933, 0.6573], ["O", 0.0341, 0.7715, 0.2818], ["Si", 0.61, 0.1926, 0.8238], ["O", 0.3748, 0.5813, 0.7531], ["Ho", 0.51, 0.7881, 0.4393], ["Si", 0.4401, 0.2704, 0.7861], ["O", 0.1323, 0.7418, 0.7789], ["O", 0.8948, 0.9941, 0.4657], ["Ho", 0.8173, 0.9608, 0.3905], ["Ho", 0.0756, 0.1797, 0.4605], ["O", 0.5647, 0.5415, 0.4497], ["Ho", 0.405, 0.5044, 0.5007], ["O", 0.6592, 0.8456, 0.4944], ["O", 0.4221, 0.8224, 0.7692], ["Si", 0.681, 0.4229, 0.3654], ["Ho", 0.6995, 0.4439, 0.7304], ["O", 0.3123, 0.3193, 0.6508], ["Si", 0.2853, 0.7096, 0.5373], ["O", 0.0535, 0.4363, 0.239], ["O", 0.0169, 0.3347, 0.3244], ["O", 0.069, 0.4113, 0.7129], ["O", 0.4568, 0.5141, 0.3648], ["O", 0.5098, 0.0393, 0.8266], ["O", 0.3027, 0.9997, 0.717], ["O", 0.9697, 0.2318, 0.512], ["O", 0.2795, 0.2978, 0.483], ["O", 0.8433, 0.3284, 0.5518], ["Si", 0.7615, 0.3742, 0.2629], ["Si", 0.2123, 0.0704, 0.8459], ["O", 0.404, 0.8079, 0.2931], ["O", 0.5159, 0.9578, 0.4778], ["Si", 0.5902, 0.5939, 0.3945], ["Si", 0.8668, 0.2747, 0.502], ["O", 0.4735, 0.7239, 0.8583], ["Si", 0.0809, 0.0024, 0.6377], ["O", 0.0882, 0.1754, 0.7532], ["O", 0.4634, 0.9828, 0.224], ["O", 0.0566, 0.9037, 0.6829], ["O", 0.0222, 0.0875, 0.6522], ["Ho", 0.7825, 0.3618, 0.6303], ["O", 0.811, 0.9994, 0.5571], ["Ho", 0.4017, 0.2113, 0.6697], ["O", 0.1815, 0.6945, 0.4964], ["Si", 0.9222, 0.3099, 0.7035], ["O", 0.6235, 0.2869, 0.8655], ["O", 0.6619, 0.9848, 0.4083], ["O", 0.1353, 0.8772, 0.3687], ["O", 0.7849, 0.01, 0.7982], ["O", 0.2034, 0.3623, 0.3838], ["Ho", 0.9595, 0.1791, 0.5932], ["O", 0.6445, 0.5889, 0.7305], ["O", 0.8023, 0.5448, 0.6684], ["Ho", 0.0492, 0.6031, 0.2317], ["O", 0.3521, 0.5714, 0.433], ["Si", 0.6877, 0.6986, 0.7687], ["Ho", 0.1725, 0.7371, 0.422], ["O", 0.7529, 0.4079, 0.4121], ["O", 0.1231, 0.1321, 0.8444], ["Ho", 0.8908, 0.9947, 0.7275], ["O", 0.5697, 0.1368, 0.4111], ["O", 0.9754, 0.1758, 0.3963], ["O", 0.894, 0.2547, 0.6481], ["Ho", 0.9518, 0.7323, 0.8061], ["O", 0.5364, 0.309, 0.3699], ["Ho", 0.2221, 0.9208, 0.534], ["O", 0.1914, 0.7843, 0.6636], ["O", 0.7653, 0.5161, 0.5778], ["O", 0.0246, 0.9967, 0.2504], ["O", 0.8398, 0.8094, 0.766], ["Ho", 0.9902, 0.556, 0.5471], ["O", 0.8283, 0.3648, 0.7096], ["Ho", 0.577, 0.8905, 0.8243], ["Ho", 0.6779, 0.4933, 0.8589], ["O", 0.9319, 0.3941, 0.4644], ["Si", 0.5481, 0.6183, 0.5923], ["H", 0.0867, 0.037, 0.2255], ["H", 0.5154, 0.0671, 0.2364], ["H", 0.01, 0.8302, 0.2686], ["H", 0.5698, 0.3139, 0.2318], ["H", 0.5487, 0.5821, 0.9192], ["H", 0.3741, 0.1524, 0.8966], ["H", 0.8985, 0.717, 0.9065], ["H", 0.1329, 0.6656, 0.7712]]}, "definitions": "The barrier for holes is the channel's valence edge less the insulator's, and that for electrons is the insulator's conduction edge less the channel's. By our own rule, the glass's valence edge passes over one filled level for every 20 anions, which in oxides usually puts it 0.2 to 0.7 eV under the highest, and with nitrogen can put it further. Its conduction edge passes over up to as many empty levels that are spread over fewer than ten atoms.", "run_times": ["r²SCAN and HSE06 on the channel in our DFT code, 2 runs (3 to 12 atoms): 17 to 235 s each on 16 vCPUs (AMD EPYC, Intel Xeon).", "melt, quench and vibrations of the glass with PET-MAD, 6 runs (112 atoms): 2,403 to 2,603 s each on 4 vCPUs (AMD EPYC).", "r²SCAN relaxation of the glass in our DFT code, 6 runs (112 atoms): 119 to 552 s each on 16 vCPUs (AMD EPYC, Intel Xeon).", "levels of the glass in our DFT code, once with HSE06 and twice with dielectric-dependent PBE0, 6 runs (112 atoms): 223 to 451 s each on 16 vCPUs (AMD EPYC, Intel Xeon).", "melt and quench of the film with PET-MAD, 16 runs (166 atoms): 2,408 to 3,387 s each on 4 vCPUs (AMD EPYC).", "relaxation of the sheet on the film with PET-MAD and D3, 16 runs (202 atoms): 438 to 1,472 s each on 4 vCPUs (AMD EPYC).", "r²SCAN+rVV10 relaxation of the stack in our DFT code, 16 runs (202 atoms): 120 to 511 s each on 16 vCPUs (AMD EPYC, Intel Xeon)."]}